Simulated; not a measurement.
{"formula": "NiNp3O10", "space_group": "P-1", "property": "refractive index and optical absorption", "method": {"name": "r²SCAN by independent particles, moved to HSE06's gap, without excitons, local fields, phonons or spin–orbit coupling", "program": "dft", "known_error": "We have no test on magnets, and in our tests on 54 other crystals with direct gaps over 1.2 eV, it missed the refractive index measured below the gap by 3% on average."}, "notes": ["Spin–orbit coupling, which is left out, splits a partly filled f shell, and may change the gap and this spectrum markedly.", "The onsets share the error of HSE06's gap. We have no test on such magnets, and in our tests on four magnetic dioxides of actinides HSE06 missed the measured gap by 0.3 eV on average.", "The remaining notes are on the crystal's structure and ground state.", "A partly filled 5f shell has several states in r²SCAN, and a calculation can end in one that is up to 0.1 eV per atom above the lowest, with another gap and another ranking of the magnetic orders.", "The ground state's moments on neptunium are the spins alone, without the orbital moments that spin–orbit coupling brings. The real moments on neptunium, and their order, may be quite different, or they may vanish.", "r²SCAN puts the filled 5f levels of neptunium too high and the empty ones too low, so the real gap may be much wider than r²SCAN's, as it was by 1.5 to 2 eV in our tests of three dioxides.", "With spin–orbit coupling a gap in r²SCAN is usually too narrow, so it needn't be nearer the real one than the gap without.", "r²SCAN can choose the wrong magnetic order, or give one to a crystal that really has none."], "caution": "Some of these results are doubtful; see the notes after them.", "values": {"refractive_index_at_long_wavelengths": 2.27, "electronic_permittivity": 5.16, "refractive_index_at_589_nm": 2.4, "refractive_index_at_589_nm_by_polarisation": {"at 49° from a": 2.28, "at 42° from a": 2.31, "at 35° from c": 2.59}, "birefringence_at_long_wavelengths": 0.239, "birefringence_at_589_nm": 0.312, "abbe_number": 12, "onset_of_direct_absorption_at_1_per_μm_eV": 3.11, "onset_above_band_gap_eV": 0.21, "onset_of_direct_absorption_at_10_per_μm_eV": 3.2, "direct_absorption_at_589_nm_per_μm": 0, "efficiency_of_an_ideal_solar_cell_0.5_μm_thick_by_direct_absorption_percent": 4.2}, "structure": {"cell": {"a": 5.441, "b": 5.498, "c": 7.509, "alpha": 71.04, "beta": 70.43, "gamma": 73.04}, "sites": [["Ni", "1a", 0, 0, 0], ["Np", "1b", 0, 0, 0.5], ["Np", "2i", 0.4762, 0.5493, 0.2273], ["O", "2i", 0.0806, 0.9231, 0.2527], ["O", "2i", 0.2274, 0.3374, 0.347], ["O", "2i", 0.2823, 0.2384, 0.8756], ["O", "2i", 0.3069, 0.6942, 0.959], ["O", "2i", 0.323, 0.7182, 0.5273]], "relaxed_in": "r²SCAN", "starting_structure": "a guess, made by putting other elements into another crystal's structure, and relaxing or resizing it with learned potentials"}, "ground_state": {"method": "r²SCAN", "program": "dft", "energy_above_hull_meV_per_atom": 0, "magnetic_order": "antiferromagnetic"}, "notes_on_the_results": {"notes": ["Every transition is moved up by 1.68 eV, which makes the least direct gap 2.93 eV, as in HSE06. The band gap in HSE06 is 2.89 eV, and without phonons nothing is absorbed between the two.", "The transition across r²SCAN's least direct gap is forbidden or nearly so: its Kane energy 2|p|²/m is under 0.01 eV. The first transition at that point whose mean Kane energy is 1 eV or more lies 2.91 eV higher.", "Some polarisation reaches 1 per μm at 2.98 eV, and at 3.16 eV all of them do, a spread of 0.18 eV. The first polarisation lies at 42° from a and the last at 10° from a, 43° apart. In between, the strongest absorption falls back to 1.3 per μm, at 3.10 eV.", "Up to 10 eV, the mean ε₂, smoothed by 0.1 eV, has peaks of 2.9 at 4.0 eV and 5.0 at 5.9 eV.", "Sunlight (AM1.5G) offers 2.5 mA/cm² above the band gap of 2.89 eV, of which a film 500 nm thick on a mirror, with no reflection at its front, absorbs 1.8. With only the radiative loss of a perfect absorber with that gap, a film's efficiency would be 4.2%. That is as uncertain as the absorption near the edge.", "The shift exceeds the gap that it corrects, so the strength of the absorption near the edge is uncertain. Where that absorption is strong, the index is uncertain too, even at long wavelengths. In a magnet one shift for all transitions is crude, and those within an ion's own shell, which colour many such crystals, are missing. With Np, spin–orbit coupling could lower the edge by anything from almost nothing to about 1.2 eV, and no value from this spectrum is corrected for that. If p, d or f levels of Np form a band edge, spin–orbit coupling mixes them, which can brighten a weak or forbidden transition, though not one that parity forbids, and can shrink the spread between polarisations. r²SCAN misplaces the f levels of Np, so the transitions from or to them are unreliable."]}, "run_times": {"this_property": ["HSE06 single point with band energies, 2 runs (28 atoms, 24 k-points, bands at 6 k-points, spin-polarised): 9.2 to 18 min each on 16 vCPUs.", "PBEsol+U single point, 2 runs (28 atoms, 8 k-points, spin-polarised): 66 to 70 s each on 4 vCPUs (Intel Xeon).", "PBEsol+U search for the lowest filling of the orbitals (28 atoms, 8 k-points, spin-polarised, light settings): 5.3 min on 4 vCPUs (Intel Xeon).", "r²SCAN single point with independent-particle optics, 2 runs (28 atoms, 120 k-points, spin-polarised): 4.1 min (1 k-point for the optics, 118 empty bands) and 20 min (166 empty bands, k·p interpolation between the k-points) on 16 vCPUs.", "Together these used 14 vCPU-hours."]}}